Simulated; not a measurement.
{"formula": "Ag3(SO4)F", "space_group": "P-43m", "property": "band gap", "method": {"name": "HSE06, without phonons or spin–orbit coupling, but for the values that name the coupling", "program": "dft", "known_error": "In our tests on 80 compounds of Cu or Ag, HSE06 missed the measured gap by 0.35 eV on average, and was usually too narrow."}, "values": {"band_gap_eV": 2.58, "gap_type": "indirect", "valence_top_at": "M", "conduction_bottom_at": "Γ", "least_direct_gap_eV": 3.77, "least_direct_gap_at": "Γ", "band_gap_with_spin_orbit_eV": 2.55}, "structure": {"cell": {"a": 4.995}, "sites": [["Ag", "3c", 0, 0.5, 0.5], ["S", "1a", 0, 0, 0], ["O", "4e", 0.1717, 0.1717, 0.1717], ["F", "1b", 0.5, 0.5, 0.5]], "relaxed_in": "r²SCAN", "starting_structure": "a calculated one, made by putting other elements into a structure from the Materials Project or the Crystallography Open Database and relaxing it with the learned potential PET-OMat"}, "ground_state": {"method": "r²SCAN", "program": "dft", "energy_above_hull_meV_per_atom": 7, "band_gap_eV": 1.22, "magnetic_order": "none"}, "notes_on_the_results": {"notes": ["The gap with spin–orbit coupling is HSE06's, less the 0.03 eV that the coupling takes from the gap in r²SCAN on this structure."]}, "run_times": {"this_property": ["HSE06 single point (9 atoms, 128 k-points): 14 s on 16 vCPUs (AMD EPYC).", "r²SCAN+SOC single point with band energies (9 atoms, 5×5×5 k-mesh, with a search for the band edges over many further k-points): 12 s on 16 vCPUs (AMD EPYC).", "Together these used 6.9 vCPU-minutes.", "Of these, the runs added for a study of the band edges with spin–orbit coupling (methods run: r²SCAN+SOC) used 3.2 vCPU-minutes.", "A calculation may also rest on runs that weren't added for it."]}}